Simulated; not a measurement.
{"formula": "C16H13BrO2S", "space_group": "P-1", "property": "relaxed structure and formation energy", "method": {"name": "r²SCAN+rVV10", "program": "dft", "known_error": "On molecular and organic crystals with hydrogen in our tests, none with a Hubbard U, it put 14 formation energies 0.1 eV per atom below their measured enthalpies, and made volumes 5% too small, on average. Its competing phases and elements may have used any of our builds. Put on one zero, their energies agreed within 0.13 meV per atom in nine of ten, but about one magnetic run in fifty ended in another state."}, "notes": ["The hull is built from a list of measured and predicted phases of these elements, in the same method. Most of those were relaxed by a learned potential and then loosely by DFT, which in a few left the potential's cell as it was.", "The formation energy leaves out zero-point energy, which matters with so much hydrogen.", "The cohesive energy is relative to free atoms, and not to free molecules.", "An organic compound can lie far above the hull and still keep, since its bonds change only over high barriers.", "The groups are judged by their atoms' distances, and leave out bonds to metals.", "A label such as C1 counts that element's sites, in the structure's order.", "The formation energy is relative to graphite, H₂ molecules, O₂ molecules, orthorhombic S₈ and solid Br₂.", "Our list of phases has no other structure of this formula, so none was compared.", "In a crystal of molecules, the gap in r²SCAN+rVV10 was typically 35 to 45% narrower than by G₀W₀ in our tests."], "structure": {"cell": {"a": 8.243, "b": 7.676, "c": 11.205, "alpha": 90.42, "beta": 95.88, "gamma": 110.31}, "sites": [["C", "2i", -0.0021, 0.2518, 0.476], ["C", "2i", 0.0212, 0.2438, 0.259], ["C", "2i", 0.0454, 0.8308, 0.8559], ["C", "2i", 0.0725, 0.8263, 0.6438], ["C", "2i", 0.0729, 0.7425, 0.4188], ["C", "2i", 0.0686, 0.353, 0.6713], ["C", "2i", 0.0853, 0.4031, 0.7933], ["C", "2i", 0.2054, 0.9754, 0.8785], ["C", "2i", 0.2328, 0.9725, 0.6658], ["C", "2i", 0.2179, 0.4016, 0.6111], ["C", "2i", 0.2732, 0.0538, 1.0036], ["C", "2i", 0.252, 0.501, 0.8469], ["C", "2i", 0.2985, 0.0451, 0.7815], ["C", "2i", 0.3196, 0.0283, 0.3326], ["C", "2i", 0.3839, 0.4979, 0.6645], ["C", "2i", 0.3995, 0.5489, 0.7856], ["H", "2i", 0.0267, 0.6285, 0.1572], ["H", "2i", 0.0269, 0.227, 0.0695], ["H", "2i", 0.1431, 0.3602, 0.2738], ["H", "2i", 0.1778, 0.989, 0.0652], ["H", "2i", 0.2221, 1.003, 0.255], ["H", "2i", 0.3048, 0.034, 0.5918], ["H", "2i", 0.3013, 0.2038, 1.0085], ["H", "2i", 0.3006, 0.1233, 0.398], ["H", "2i", 0.3942, 0.0313, 0.035], ["H", "2i", 0.422, 0.1597, 0.7955], ["H", "2i", 0.4511, 0.0831, 0.3065], ["H", "2i", 0.4735, 0.3765, 0.1673], ["H", "2i", 0.5027, 0.4713, 0.3836], ["O", "2i", 0.1757, 0.3388, 0.4937], ["O", "2i", 0.3126, 0.6839, 0.3033], ["S", "2i", 0.2966, 0.81, 0.4005], ["Br", "2i", 0.2828, 0.5772, 0.0126]], "relaxed_in": "r²SCAN+rVV10", "before_relaxation": {"source": "a measured one from the Crystallography Open Database", "space_group": "P-1", "cell": {"a": 8.092, "b": 8.14, "c": 11.453, "alpha": 92.07, "beta": 94.74, "gamma": 111.14}, "sites": [["C", "2i", 0.0111, 0.26, 0.4852], ["C", "2i", 0.0265, 0.2631, 0.2711], ["C", "2i", 0.0395, 0.8109, 0.8413], ["C", "2i", 0.0589, 0.8174, 0.6334], ["C", "2i", 0.0622, 0.7385, 0.4123], ["C", "2i", 0.0797, 0.3592, 0.6764], ["C", "2i", 0.0938, 0.4067, 0.796], ["C", "2i", 0.1884, 0.9647, 0.8629], ["C", "2i", 0.2074, 0.973, 0.6543], ["C", "2i", 0.2334, 0.4122, 0.6178], ["C", "2i", 0.2567, 0.0428, 0.9861], ["C", "2i", 0.2616, 0.5061, 0.849], ["C", "2i", 0.2721, 0.0453, 0.7675], ["C", "2i", 0.3052, 0.0093, 0.3208], ["C", "2i", 0.4011, 0.511, 0.6704], ["C", "2i", 0.4143, 0.5589, 0.7889], ["H", "2i", 0.0074, 0.6278, 0.1611], ["H", "2i", 0.0188, 0.2452, 0.0943], ["H", "2i", 0.1294, 0.3681, 0.2835], ["H", "2i", 0.1667, 0.9872, 0.0392], ["H", "2i", 0.2148, 0.9769, 0.253], ["H", "2i", 0.265, 0.0303, 0.59], ["H", "2i", 0.2819, 0.1701, 0.9893], ["H", "2i", 0.2841, 0.094, 0.3749], ["H", "2i", 0.3662, 0.0222, 0.0103], ["H", "2i", 0.3746, 0.1507, 0.7802], ["H", "2i", 0.4238, 0.0629, 0.2941], ["H", "2i", 0.4732, 0.3724, 0.1705], ["H", "2i", 0.4975, 0.4556, 0.3725], ["O", "2i", 0.1929, 0.3502, 0.5014], ["O", "2i", 0.3172, 0.6916, 0.3054], ["S", "2i", 0.2927, 0.8162, 0.3947], ["Br", "2i", 0.2879, 0.5775, 0.0114]]}}, "values": {"formation_energy_eV_per_atom": -0.083, "energy_above_hull_meV_per_atom": 220, "cohesive_energy_eV_per_atom": 5.05, "band_gap_eV": 2.8, "gap_is_direct": false, "least_direct_gap_eV": 2.82, "density_g_per_cm3": 1.76, "volume_Å3_per_atom": 10.01, "magnetic_order": "none", "covalent_groups_of_non_metals_per_formula_unit": {"C16H13BrO2S": 1}, "dimensions_of_bonding": 0, "is_polar": false, "nearest_neighbours_Å": {"C–H": 1.08, "C–O": 1.37, "C–C": 1.38, "O–S": 1.5, "C–Br": 1.91}, "neighbours": {"C1 and C10": "1 O at 1.37 to 1.38 Å and 2 C at 1.38 to 1.44 Å", "C2, C3, C7, C9, C13, C15 and C16": "1 H at 1.08 to 1.09 Å and 2 C at 1.38 to 1.40 Å (C–C–C 116 to 122°)", "C4, C6 and C8": "3 C at 1.40 to 1.49 Å", "C5": "2 C at 1.38 and 1.44 Å (107° apart) and 1 S at 1.77 Å", "C11": "3 H at 1.09 Å and 1 C at 1.49 Å", "C12": "2 C at 1.39 and 1.40 Å (123° apart) and 1 Br at 1.91 Å", "C14": "3 H at 1.09 Å and 1 S at 1.80 Å", "H1, H2, H3, H4, H5, H6, H7, H8, H9, H10, H11, H12 and H13": "1 C at 1.08 to 1.09 Å", "O1": "2 C at 1.37 and 1.38 Å (107° apart)", "O2": "1 S at 1.50 Å", "S": "1 O at 1.50 Å and 2 C at 1.77 and 1.80 Å", "Br": "1 C at 1.91 Å"}, "lowest_mixture_of_other_formulas": [{"formula": "C", "share_of_atoms": 0.424}, {"formula": "CH4", "space_group": "I-43m", "share_of_atoms": 0.303, "formation_energy_eV_per_atom": -0.258, "structure_is_from": "the Materials Project"}, {"formula": "(H3O)Br·2H2O", "space_group": "Cc", "share_of_atoms": 0.167, "formation_energy_eV_per_atom": -0.978, "structure_is_from": "the Materials Project"}, {"formula": "(H3O)Br", "space_group": "R3m", "share_of_atoms": 0.076, "formation_energy_eV_per_atom": -0.827, "structure_is_from": "the Materials Project"}, {"formula": "S", "share_of_atoms": 0.03}], "energy_above_that_mixture_meV_per_atom": 220}, "measured": ["Measured at 173 K: a = 8.092 Å, b = 8.140 Å, c = 11.453 Å, α = 92.07°, β = 94.74° and γ = 111.14° (Choi et al., Acta Crystallographica E, 2012; COD 2236950). The relaxed volume is 5.5% smaller. In the measured cell, the relaxed fractional coordinates put every atom but H within 0.26 Å of its measured place, and every H within 0.39 Å. A measured place of H is often rough, above all where it was found with X-rays, which hardly see H and put it too near the atom that it is bonded to."], "notes_on_the_results": {"notes": ["DFT reaches this structure both by itself and after a learned potential has taken the relaxation's first steps. No distortion of lower symmetry was looked for, except any that an order of spins or orbitals brings, so the crystal may be unstable against one.", "Its volume ends 6% smaller than in the measured structure from which it began. The calculation leaves out thermal and zero-point expansion.", "The strongest bonds, judged by their lengths, form separate C₁₆H₁₃O₂SBr groups, and the shortest contact between those is H–H at 2.12 Å. Between atoms other than H it is C–C at 3.17 Å.", "No moments survive from a start with parallel spins.", "The band gap is indirect, from the zone-boundary point k = (−0.5, 0.5, 0.5) to a point near k = (−0.23, 0.42, 0.08). At their nearest, the two edges' k-points lie 0.30 Å⁻¹ apart. The least direct gap lies at a point near k = (−0.3, 0.45, 0.2). Here k is in the reciprocal axes of the conventional cell."]}, "run_times": {"relaxation_and_ground_state": ["The learned potential PET-MAD, first guess at the structure, which DFT may not use (66 atoms): 45 s on 4 vCPUs (AMD EPYC).", "r²SCAN+rVV10 single point, 2 runs (66 atoms, 18 k-points, spin-polarised): 31 to 35 s each on 16 vCPUs (Intel Xeon).", "r²SCAN+rVV10 relaxation, 5 runs (66 atoms): from 17 s (18 k-points, 2 steps) to 82 s (18 k-points, 19 steps) on 16 vCPUs (Intel Xeon), summing to 3.2 min.", "r²SCAN+rVV10 single point with band energies, 3 runs (66 atoms, 18 k-points): from 19 s (bands at 30 k-points) to 52 s (bands at 66 k-points) on 16 vCPUs (Intel Xeon), summing to 1.8 min.", "Together these used 1.7 vCPU-hours."]}}